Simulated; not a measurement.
{"formula": "YTi2Co9", "space_group": "R-3m", "property": "orbital make-up of the electronic states", "method": {"name": "r²SCAN, with Löwdin's projections of the states", "program": "our DFT code", "known_error": "In our tests on 61 crystals, our DFT code and VASP agreed within 0.05 eV on a centre and 1 point on a share nine times in ten, but another choice of orbitals often changes a share by 10 to 60% of itself, and typically moves a centre by 0.1 eV, or by 0.3 for an early metal's d and 0.7 for a metal's p."}, "notes": ["Our DFT code projects the states on free atoms' orbitals, made orthogonal by Löwdin's method, and our own script averages over energy, so counts and shares are approximate.", "A shell's centre is the mean energy of the middle 80% of its filled states, over all its element's atoms, and its marks are the means around their 10% and 90% points. Its count includes its share of the bonds, so a formally empty shell has one too.", "Energies are from the Fermi level, and states are counted down to −12 eV, or −17 for Y 4d and Ti 3d. A shell may have gaps between its marks, so its centre is a mean and needn't be a level. Weight in a distant band can pull a mark far out, and the centre too.", "Densities of states are of both spins, and are converged to about 5%, except beside narrow peaks and in dips. Those at the Fermi level are averaged over about 0.1 eV, so beside a steep edge they take in its tail.", "The rest of the states lies in shells that aren't named, such as most elements' outer s, or in no orbital, as between the atoms. Most metals' empty p shells aren't projected on, so their neighbours' counts and shares take in part of that weight.", "The d shell of Y is wide enough to take in part of the neighbours' states, so its weight in the filled states and at the Fermi level can be too high.", "The remaining notes are on the crystal's structure and ground state.", "r²SCAN puts the magnetic metals Cr, Fe and Co too low in energy beside many of their compounds, so one that has been made can seem unstable, most of all where that element is among its competing phases.", "r²SCAN can give a metal moments that are too large, or that the real one lacks, and can choose the wrong order."], "structure": {"cell": {"a": 4.821, "c": 23.21}, "sites": [["Y", "3a", 0, 0, 0], ["Ti", "6c", 0, 0, 0.1433], ["Co", "3b", 0, 0, 0.5], ["Co", "6c", 0, 0, 0.3356], ["Co", "18h", 0.163, 0.837, 0.247]], "relaxed_in": "r²SCAN", "starting_structure": "a calculated one from the Alexandria database"}, "values": {"filled_shells": {"Y 4d": {"electrons_per_atom": 2.5, "centre_eV": -2.93, "lower_mark_eV": -5.4, "upper_mark_eV": -0.5}, "Ti 3d": {"electrons_per_atom": 2.9, "centre_eV": -2.19, "lower_mark_eV": -4.4, "upper_mark_eV": -0.3}, "Co 3d": {"electrons_per_atom": 7.8, "centre_eV": -2.83, "lower_mark_eV": -4.6, "upper_mark_eV": -1.0}}, "states_at_the_fermi_level_per_eV_per_atom": 1.05, "mean_states_per_eV_per_atom_in_ranges_from_the_fermi_level": {"−1.5 to 0 eV": 0.79, "−0.3 to 0 eV": 1.06, "0 to 0.3 eV": 1.26, "0 to 1.5 eV": 1.32}, "shares_at_the_fermi_level_percent": {"Co 3d": 70, "Ti 3d": 15, "Y 4d": 5, "the rest": 10}, "states_at_the_fermi_level_per_eV_per_atom_of_its_element": {"Y 4d": 0.65, "Ti 3d": 0.94, "Co 3d": 0.98}}, "ground_state": {"method": "r²SCAN", "program": "our DFT code", "energy_above_hull_meV_per_atom": 49, "magnetic_order": "ferrimagnetic"}, "notes_on_the_results": {"notes": ["Within 1.5 eV of the Fermi level the density of states, per eV and atom and averaged over about 0.1 eV, is highest (1.83) at +0.85 eV. Within 1.5 eV of the Fermi level it is lowest (0.51) at −1.00 eV."]}, "run_times": {"this_property": ["Our DFT code, r²SCAN single point with density of states (12 atoms, 9×9×9 k-mesh, 16×16×16 k-mesh for the density of states, spin-polarised): 90 s on 16 vCPUs (AMD EPYC)."]}}